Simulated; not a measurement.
{"formula": "Ag2Au3Zn3", "space_group": "Immm", "property": "orbital make-up of the electronic states", "method": {"name": "r²SCAN, with Löwdin's projections of the states", "program": "our DFT code", "known_error": "In our tests on 61 crystals, our DFT code and VASP agreed within 0.05 eV on a centre and 1 point on a share nine times in ten, but another choice of orbitals often changes a share by 10 to 60% of itself, and typically moves a centre by 0.1 eV, or by 0.3 for an early metal's d and 0.7 for a metal's p."}, "notes": ["Our DFT code projects the states on free atoms' orbitals, made orthogonal by Löwdin's method, and our own script averages over energy, so counts and shares are approximate.", "A shell's centre is the mean energy of the middle 80% of its filled states, over all its element's atoms, and its marks are the means around their 10% and 90% points. Its count includes its share of the bonds, so a formally empty shell has one too.", "In our tests against measurement (in arXiv:1505.05245 and arXiv:2007.11150), r²SCAN put the d states of Zn and Cd 1.6 to 3.2 eV too high.", "Energies are from the Fermi level, and states are counted down to −12 eV, or −17 for Zn 3d. A shell may have gaps between its marks, so its centre is a mean and needn't be a level. Weight in a distant band can pull a mark far out, and the centre too.", "Densities of states are of both spins, and are converged to about 5%, except beside narrow peaks and in dips. Those at the Fermi level are averaged over about 0.1 eV, so beside a steep edge they take in its tail.", "These states are calculated without spin–orbit coupling, which would split Au 5d."], "caution": "Some of these results are doubtful; see the notes after them.", "structure": {"cell": {"a": 3.629, "b": 4.183, "c": 16.906}, "sites": [["Ag", "4i", 0, 0, 0.2461], ["Au", "2a", 0, 0, 0], ["Au", "4j", 0.5, 0, 0.3793], ["Zn", "2c", 0.5, 0.5, 0], ["Zn", "4j", 0.5, 0, 0.1246]], "relaxed_in": "r²SCAN", "starting_structure": "a calculated one from the Alexandria database"}, "values": {"filled_shells": {"Ag 4d": {"electrons_per_atom": 9.9, "centre_eV": -5.04, "lower_mark_eV": -6.5, "upper_mark_eV": -3.6}, "Au 5d": {"electrons_per_atom": 9.8, "centre_eV": -5.01, "lower_mark_eV": -7.0, "upper_mark_eV": -3.5}, "Zn 3d": {"electrons_per_atom": 10.0, "centre_eV": -7.85, "lower_mark_eV": -8.2, "upper_mark_eV": -6.9}}, "states_at_the_fermi_level_per_eV_per_atom": 0.27, "mean_states_per_eV_per_atom_in_ranges_from_the_fermi_level": {"−1.5 to 0 eV": 0.25, "−0.3 to 0 eV": 0.27, "0 to 0.3 eV": 0.26, "0 to 1.5 eV": 0.23}, "shares_at_the_fermi_level_percent": {"Au 5d": 10, "Ag 4d": 4, "Zn 3d": 1, "the rest": 85}, "states_at_the_fermi_level_per_eV_per_atom_of_its_element": {"Ag 4d": 0.041, "Au 5d": 0.075, "Zn 3d": 0.005}}, "ground_state": {"method": "r²SCAN", "program": "our DFT code", "energy_above_hull_meV_per_atom": 29, "magnetic_order": "none"}, "notes_on_the_results": {"notes": ["Within 1.5 eV of the Fermi level the density of states, per eV and atom and averaged over about 0.1 eV, is highest (0.27) at −0.10 eV. Within 1.5 eV of the Fermi level it is lowest (0.21) at +1.25 eV.", "The rest of the states lies in shells that aren't named, such as most elements' outer s, or in no orbital, as between the atoms. At the Fermi level it is so large that the named shells are a poor description. Most metals' empty p shells aren't projected on, so their neighbours' counts and shares take in part of that weight.", "The remaining notes are on the crystal's structure and ground state.", "The crystal's relaxation moved far from the starting structure."]}, "run_times": {"this_property": ["Our DFT code, r²SCAN single point with density of states (8 atoms, 10×10×10 k-mesh, 19×19×19 k-mesh for the density of states): 41 s on 16 vCPUs (AMD EPYC)."]}}